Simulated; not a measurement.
{"formula": "Mn3FeNb8O24", "space_group": "P2", "property": "effective masses", "method": {"name": "r²SCAN+U without spin–orbit coupling or phonons, as the bare bands' conductivity masses, averaged over each edge's carriers at 300 K", "program": "The DFT code and BoltzTraP2 26.3.1"}, "notes": ["A carrier's mass is the harmonic mean over directions.", "The distance to the next band is the least at one k-point, among the states within 0.1 eV of the edge.", "A density-of-states mass is that of one band with both spins which would hold as many carriers.", "The moments are held in their order, which a real crystal may have lost at 300 K. Another order, even of nearly the same energy, can halve or double a heavy mass.", "Values are capped at 50 mₑ. A heavier mass is only rough, and the interpolation's noise can make it far too light.", "These masses can depend strongly on the U, and with the same U two codes differed by a quarter in one of our tests. Real carriers in such a crystal may hop as small polarons, which are left out.", "Coordinates of k are in the reciprocal axes of the conventional cell.", "The remaining notes are on the crystal's structure and ground state.", "In our tests on oxides, the gap in r²SCAN with a U missed measured ones by 0.5 eV on average, and was about as often too wide as too narrow.", "r²SCAN+U can choose the wrong magnetic order, or give one to a crystal that really has none."], "caution": "Some of these results are doubtful; see the notes after them.", "values": {"electron_mass_mₑ": 8.8, "electron_masses_by_direction_mₑ": {"along b": 5.2, "along a": 11, "along c": 16}, "electron_density_of_states_mass_mₑ": 7.3, "effective_density_of_conduction_states_at_300_K_per_cm3": 5e+20, "conduction_bottom_at": "near k = (0.03, 0, 0.35)", "distance_to_the_next_conduction_band_of_its_spin_eV": 0.0, "distance_to_the_conduction_bottom_of_the_other_spin_eV": 0.04, "hole_mass_mₑ": "over 50", "hole_masses_by_direction_mₑ": {"along a": 34, "along b": "over 50", "along c": "over 50"}, "hole_density_of_states_mass_mₑ": 12, "effective_density_of_valence_states_at_300_K_per_cm3": 9.8e+20, "valence_top_at": "zone-boundary point k = (0, 0.5, 0.5)", "distance_to_the_next_valence_band_of_its_spin_eV": 0.58, "distance_to_the_valence_top_of_the_other_spin_eV": 0.65}, "structure": {"cell": {"a": 5.072, "b": 5.781, "c": 14.413, "beta": 90.27}, "sites": [["Mn", "1a", 0, 0, 0], ["Mn", "1b", 0, 0.4931, 0.5], ["Mn", "1c", 0.5, 0.6436, 0], ["Fe", "1d", 0.5, 0.1491, 0.5], ["Nb", "2e", 0.0032, 0.0027, 0.6604], ["Nb", "2e", 0.0065, 0.5037, 0.8374], ["Nb", "2e", 0.4955, 0.6388, 0.3392], ["Nb", "2e", 0.4939, 0.1388, 0.163], ["O", "2e", 0.1535, 0.7052, 0.918], ["O", "2e", 0.1555, 0.2024, 0.5812], ["O", "2e", 0.1671, 0.1937, 0.2456], ["O", "2e", 0.1674, 0.6943, 0.2569], ["O", "2e", 0.1836, 0.7201, 0.5979], ["O", "2e", 0.1882, 0.2226, 0.9008], ["O", "2e", 0.3115, 0.421, 0.0992], ["O", "2e", 0.3183, 0.9212, 0.4036], ["O", "2e", 0.3324, 0.9481, 0.7437], ["O", "2e", 0.3335, 0.4492, 0.7548], ["O", "2e", 0.3462, 0.9382, 0.0821], ["O", "2e", 0.3508, 0.435, 0.4195]], "relaxed_in": "r²SCAN+U (U = 1.7 eV on Mn and 2.5 eV on Fe)", "starting_structure": "a calculated one from the Materials Project"}, "ground_state": {"method": "r²SCAN+U", "program": "dft", "energy_above_hull_meV_per_atom": 1, "magnetic_order": "ferrimagnetic", "kind_of_order_is_decided_in_this_method": false}, "notes_on_the_results": {"notes": ["Holes, whose edge lies at the zone-boundary point k = (0, 0.5, 0.5): 34.4 mₑ along a, 290 along b and 5400 along c, with a harmonic mean of 92. Their density-of-states mass, that of one band with both spins which would hold as many carriers as all their valleys do, is 11.5 mₑ. At the edge's own wavevector, the next band of its spin lies 0.76 eV lower. Among the states within 0.1 eV of the edge, that vertical distance falls to about 0.58 eV. The other spin's edge lies about 0.65 eV lower.", "The remaining notes are on the crystal's structure and ground state.", "The magnetic order is undecided, since the lowest states are too close to rank with confidence.", "The gap depends on the order: in r²SCAN+U and on the same k-points, another state, with opposed spins and no net moment, has a gap that is 0.05 eV wider."], "on_the_method": {"known_error": "We have no test on magnets or on bands as narrow as its electrons' and holes', whose masses depend strongly on the functional and the U, and whose real carriers often hop as small polarons."}}, "run_times": {"this_property": ["r²SCAN+U single point with band energies, 6 runs (36 atoms, 96 k-points, spin-polarised): from 57 s (bands at 1 k-point) to 6.0 min (bands at 320 k-points) on 16 vCPUs (AMD EPYC), summing to 19 min.", "BoltzTraP2, band interpolation and Boltzmann transport (36 atoms, 21 bands, 252 irreducible k-points): 6 s on 4 vCPUs (AMD EPYC).", "Together these used 5.0 vCPU-hours."]}}